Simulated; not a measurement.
{"formula": "CdCm6Si2S14", "space_group": "P3", "property": "electric field gradients and quadrupole couplings", "method": {"name": "r²SCAN", "program": "dft", "known_error": "In our tests on 74 crystals, none a known magnet or with a U, 83 quadrupole couplings lay typically 10% from the measured ones, but small ones can be far off, and in four salts with nearly degenerate d orbitals Fe's Mössbauer splittings were mostly 1.6 to 3 times too large."}, "notes": ["The gradients are for atoms at rest. Vzz is the tensor's principal value of largest size. A coupling is the size of eQVzz/h, for the isotope's tabulated quadrupole moment Q (Stone, IAEA, INDC(NDS)-0833, 2021). A site's number counts its element's sites in the structure's order.", "Spin–orbit coupling is left out, which can move the gradients at and beside Cm. In our tests it moved some heavy elements' by next to nothing, and Bi's in Bi₂Se₃ by over half.", "The gradients are those of the magnetic state, whose order, uneven filling of the orbitals or slight distortion can give a site a gradient or an asymmetry that the structure's symmetry forbids. Where it makes a site's atoms differ, the largest is given. An NQR line leaves out the hyperfine field of that order, which would split it.", "The remaining notes are on the crystal's structure and ground state.", "Nearly all the compounds of Cm from which the hull is built are copies of like elements' compounds, so a missing competing phase is likelier than usual.", "The gap in r²SCAN is typically 20 to 30% too narrow, by our tests.", "r²SCAN can choose the wrong magnetic order, or give one to a crystal that really has none."], "caution": "Some of these results are doubtful; see the notes after them.", "structure": {"cell": {"a": 10.126, "c": 5.695}, "sites": [["Cd", "1a", 0, 0, 0.0039], ["Cm", "3d", 0.1247, 0.358, 0.2444], ["Cm", "3d", 0.3581, 0.2329, 0.7386], ["Si", "1b", "1/3", "2/3", 0.6566], ["Si", "1c", "2/3", "1/3", 0.149], ["S", "1b", "1/3", "2/3", 0.0243], ["S", "1c", "2/3", "1/3", 0.5175], ["S", "3d", 0.0906, 0.2567, 0.7649], ["S", "3d", 0.112, 0.5887, 0.5099], ["S", "3d", 0.2558, 0.1675, 0.2558], ["S", "3d", 0.5232, 0.1117, 0.0045]], "relaxed_in": "r²SCAN", "starting_structure": "a guess, made by putting other elements into another crystal's structure, with its cell estimated from like compounds, by learned potentials and a fit to DFT's volumes"}, "values": {"sites": {"Cd": {"Vzz_1e21_V_per_m2": 0.79, "asymmetry": 0.0}, "Cm1": {"Vzz_1e21_V_per_m2": null}, "Cm2": {"Vzz_1e21_V_per_m2": null}, "Si1": {"Vzz_1e21_V_per_m2": -1.2, "asymmetry": 0.0}, "Si2": {"Vzz_1e21_V_per_m2": -0.91, "asymmetry": 0.0}, "S1": {"Vzz_1e21_V_per_m2": 9.37, "asymmetry": 0.0, "Vzz_axis": "along c (towards a neighbouring Si)", "isotope": "33S", "quadrupole_coupling_size_MHz": 15.7, "highest_NQR_line_MHz": 7.86}, "S2": {"Vzz_1e21_V_per_m2": 9.03, "asymmetry": 0.0, "Vzz_axis": "along c (towards a neighbouring Si)", "isotope": "33S", "quadrupole_coupling_size_MHz": 15.1, "highest_NQR_line_MHz": 7.57}, "S3": {"Vzz_1e21_V_per_m2": 3.16, "asymmetry": 0.65, "Vzz_axis": "at 21° to its shortest bond (to Cd)", "isotope": "33S", "quadrupole_coupling_size_MHz": 5.3, "highest_NQR_line_MHz": 2.83}, "S4": {"Vzz_1e21_V_per_m2": 9.92, "asymmetry": 0.16, "Vzz_axis": "towards a neighbouring Si", "isotope": "33S", "quadrupole_coupling_size_MHz": 16.6, "highest_NQR_line_MHz": 8.36}, "S5": {"Vzz_1e21_V_per_m2": 3.36, "asymmetry": 0.71, "Vzz_axis": "at 24° to its shortest bond (to Cd)", "isotope": "33S", "quadrupole_coupling_size_MHz": 5.64, "highest_NQR_line_MHz": 3.04}, "S6": {"Vzz_1e21_V_per_m2": 9.91, "asymmetry": 0.11, "Vzz_axis": "towards a neighbouring Si", "isotope": "33S", "quadrupole_coupling_size_MHz": 16.6, "highest_NQR_line_MHz": 8.33}}}, "ground_state": {"method": "r²SCAN", "program": "dft", "energy_above_hull_meV_per_atom": 0, "magnetic_order": "ferrimagnetic"}, "notes_on_the_results": {"notes": ["In 10²¹ V/m², Vzz comes out as −21.0 (asymmetry 0.88) at Cm1 and −21.1 (asymmetry 0.86) at Cm2. That isn't given as a value, since the f shell may be partly filled, and this calculation can't be relied on for which of its orbitals are filled.", "By Löwdin's projections, S1's p orbital along the axis of Vzz holds 1.36 electrons, and the two across it 1.67 each on average; S4's p orbital along the axis of Vzz holds 1.36 electrons, and the two across it 1.64 each on average; S6's p orbital along the axis of Vzz holds 1.36 electrons, and the two across it 1.64 each on average. These counts move charge from anions to cations, so they compare only between sites with like neighbours, and to about 0.03 electron. In our tests such counts followed large changes of a gradient, but not always those of about 10%.", "Where the asymmetry is near 1, Vzz's sign and axis say little.", "The remaining notes are on the crystal's structure and ground state.", "Its opposed Cm moments are equal, as in an antiferromagnet, and it counts as ferrimagnetic only because no symmetry relates their sites."]}, "run_times": {"this_property": ["r²SCAN single point with electric field gradients (23 atoms, 112 k-points, spin-polarised): 91 s on 16 vCPUs (Intel Xeon).", "r²SCAN single point (23 atoms, 112 k-points, spin-polarised): 49 s on 16 vCPUs (AMD EPYC).", "Together these used 37 vCPU-minutes."]}}